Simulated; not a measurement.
{"formula": "C20H15ClN2O", "space_group": "P-1", "property": "electric field gradients and quadrupole couplings", "method": {"name": "r²SCAN+rVV10", "program": "dft", "known_error": "In our tests on 74 crystals, 83 quadrupole couplings of various elements lay typically 10% from the measured ones, and within 25% four times in five, though small ones can be far off."}, "notes": ["The gradients are for atoms at rest. Vzz is the tensor's principal value of largest size. A coupling is the size of eQVzz/h, for the isotope's tabulated quadrupole moment Q (Stone, IAEA, INDC(NDS)-0833, 2021). A site's number counts its element's sites in the structure's order.", "Our tests had no ²H, and no ¹⁴N in a molecule. Where water or a CH₃, NH₃ or NH₄ group turns, a measured coupling is an average, and can be far smaller."], "caution": "Some of these results are doubtful; see the notes after them.", "structure": {"cell": {"a": 8.826, "b": 8.867, "c": 10.777, "alpha": 77.82, "beta": 67.13, "gamma": 85.99}, "sites": [["C", "2i", 0.0071, 0.3546, 0.126], ["C", "2i", 0.0098, 0.7122, 0.4014], ["C", "2i", 0.0252, 0.4261, 0.7615], ["C", "2i", 0.0788, 0.4678, 0.1637], ["C", "2i", 0.1007, 0.8369, 0.5445], ["C", "2i", 0.105, 0.2435, 0.0551], ["C", "2i", 0.1195, 0.8254, 0.412], ["C", "2i", 0.199, 0.9377, 0.564], ["C", "2i", 0.1965, 0.4333, 0.7255], ["C", "2i", 0.2364, 0.9188, 0.2988], ["C", "2i", 0.2507, 0.4631, 0.1297], ["C", "2i", 0.261, 0.5514, 0.7636], ["C", "2i", 0.2711, 0.2437, 0.024], ["C", "2i", 0.3073, 0.3233, 0.6622], ["C", "2i", 0.3162, 0.0295, 0.4506], ["C", "2i", 0.3339, 0.0204, 0.3185], ["C", "2i", 0.3441, 0.3539, 0.0616], ["C", "2i", 0.4315, 0.5653, 0.7282], ["C", "2i", 0.4648, 0.5394, 0.3395], ["C", "2i", 0.4722, 0.3366, 0.6306], ["H", "2i", 0.0055, 0.7674, 0.6304], ["H", "2i", 0.047, 0.1581, 0.0285], ["H", "2i", 0.1486, 0.7387, 0.1903], ["H", "2i", 0.1833, 0.9459, 0.6674], ["H", "2i", 0.2064, 0.7277, 0.8726], ["H", "2i", 0.2534, 0.9153, 0.1941], ["H", "2i", 0.259, 0.2289, 0.639], ["H", "2i", 0.3073, 0.5453, 0.1602], ["H", "2i", 0.346, 0.1561, 0.9722], ["H", "2i", 0.333, 0.5256, 0.3719], ["H", "2i", 0.3941, 0.1083, 0.4647], ["H", "2i", 0.4269, 0.0893, 0.2297], ["H", "2i", 0.475, 0.3475, 0.0389], ["H", "2i", 0.444, 0.7472, 0.4192], ["H", "2i", 0.4772, 0.6589, 0.755], ["O", "2i", 0.1021, 0.3563, 0.4983], ["N", "2i", 0.0468, 0.6869, 0.2701], ["N", "2i", 0.1577, 0.6492, 0.8367], ["Cl", "2i", 0.2806, 0.8587, 0.9671]], "relaxed_in": "r²SCAN+rVV10", "starting_structure": "a measured one from the Crystallography Open Database"}, "values": {"sites": {"C1": {"Vzz_1e21_V_per_m2": -2.84, "asymmetry": 0.64}, "C2": {"Vzz_1e21_V_per_m2": 3.26, "asymmetry": 0.84}, "C3": {"Vzz_1e21_V_per_m2": -3.1, "asymmetry": 0.83}, "C4": {"Vzz_1e21_V_per_m2": 2.0, "asymmetry": 0.36}, "C5": {"Vzz_1e21_V_per_m2": 3.35, "asymmetry": 0.1}, "C6": {"Vzz_1e21_V_per_m2": 2.49, "asymmetry": 0.54}, "C7": {"Vzz_1e21_V_per_m2": 2.16, "asymmetry": 0.76}, "C8": {"Vzz_1e21_V_per_m2": 2.88, "asymmetry": 0.16}, "C9": {"Vzz_1e21_V_per_m2": 2.03, "asymmetry": 0.39}, "C10": {"Vzz_1e21_V_per_m2": 3.33, "asymmetry": 0.14}, "C11": {"Vzz_1e21_V_per_m2": 3.01, "asymmetry": 0.39}, "C12": {"Vzz_1e21_V_per_m2": -2.87, "asymmetry": 0.68}, "C13": {"Vzz_1e21_V_per_m2": 4.0, "asymmetry": 0.11}, "C14": {"Vzz_1e21_V_per_m2": 3.09, "asymmetry": 0.39}, "C15": {"Vzz_1e21_V_per_m2": 3.26, "asymmetry": 0.17}, "C16": {"Vzz_1e21_V_per_m2": 3.3, "asymmetry": 0.09}, "C17": {"Vzz_1e21_V_per_m2": 3.25, "asymmetry": 0.14}, "C18": {"Vzz_1e21_V_per_m2": 2.23, "asymmetry": 0.55}, "C19": {"Vzz_1e21_V_per_m2": 3.88, "asymmetry": 0.09}, "C20": {"Vzz_1e21_V_per_m2": 3.11, "asymmetry": 0.16}, "H1": {"Vzz_1e21_V_per_m2": 2.89, "asymmetry": 0.04, "isotope": "2H", "quadrupole_coupling_size_MHz": 0.2, "highest_NQR_line_MHz": 0.152}, "H2": {"Vzz_1e21_V_per_m2": 2.77, "asymmetry": 0.06, "isotope": "2H", "quadrupole_coupling_size_MHz": 0.192, "highest_NQR_line_MHz": 0.147}, "H3": {"Vzz_1e21_V_per_m2": 3.04, "asymmetry": 0.21, "isotope": "2H", "quadrupole_coupling_size_MHz": 0.21, "highest_NQR_line_MHz": 0.169}, "H4": {"Vzz_1e21_V_per_m2": 2.84, "asymmetry": 0.06, "isotope": "2H", "quadrupole_coupling_size_MHz": 0.196, "highest_NQR_line_MHz": 0.15}, "H5": {"Vzz_1e21_V_per_m2": 2.19, "asymmetry": 0.22, "isotope": "2H", "quadrupole_coupling_size_MHz": 0.151, "highest_NQR_line_MHz": 0.122}, "H6": {"Vzz_1e21_V_per_m2": 2.69, "asymmetry": 0.1, "isotope": "2H", "quadrupole_coupling_size_MHz": 0.186, "highest_NQR_line_MHz": 0.144}, "H7": {"Vzz_1e21_V_per_m2": 2.93, "asymmetry": 0.08, "isotope": "2H", "quadrupole_coupling_size_MHz": 0.203, "highest_NQR_line_MHz": 0.156}, "H8": {"Vzz_1e21_V_per_m2": 2.9, "asymmetry": 0.07, "isotope": "2H", "quadrupole_coupling_size_MHz": 0.2, "highest_NQR_line_MHz": 0.154}, "H9": {"Vzz_1e21_V_per_m2": 2.77, "asymmetry": 0.03, "isotope": "2H", "quadrupole_coupling_size_MHz": 0.191, "highest_NQR_line_MHz": 0.145}, "H10": {"Vzz_1e21_V_per_m2": 2.77, "asymmetry": 0.05, "isotope": "2H", "quadrupole_coupling_size_MHz": 0.191, "highest_NQR_line_MHz": 0.146}, "H11": {"Vzz_1e21_V_per_m2": 2.88, "asymmetry": 0.06, "isotope": "2H", "quadrupole_coupling_size_MHz": 0.199, "highest_NQR_line_MHz": 0.152}, "H12": {"Vzz_1e21_V_per_m2": 2.77, "asymmetry": 0.07, "isotope": "2H", "quadrupole_coupling_size_MHz": 0.191, "highest_NQR_line_MHz": 0.147}, "H13": {"Vzz_1e21_V_per_m2": 2.79, "asymmetry": 0.05, "isotope": "2H", "quadrupole_coupling_size_MHz": 0.192, "highest_NQR_line_MHz": 0.147}, "H14": {"Vzz_1e21_V_per_m2": 2.87, "asymmetry": 0.07, "isotope": "2H", "quadrupole_coupling_size_MHz": 0.198, "highest_NQR_line_MHz": 0.152}, "H15": {"Vzz_1e21_V_per_m2": 2.84, "asymmetry": 0.07, "isotope": "2H", "quadrupole_coupling_size_MHz": 0.196, "highest_NQR_line_MHz": 0.151}, "O": {"Vzz_1e21_V_per_m2": -15.2, "asymmetry": 0.11, "isotope": "17O", "quadrupole_coupling_size_MHz": 9.41, "highest_NQR_line_MHz": 2.82}, "N1": {"Vzz_1e21_V_per_m2": -7.81, "asymmetry": 0.4, "isotope": "14N", "quadrupole_coupling_size_MHz": 3.86, "highest_NQR_line_MHz": 3.28}, "N2": {"Vzz_1e21_V_per_m2": 3.32, "asymmetry": 0.89, "isotope": "14N", "quadrupole_coupling_size_MHz": 1.64, "highest_NQR_line_MHz": 1.6}, "Cl": {"Vzz_1e21_V_per_m2": 2.56, "asymmetry": 0.71, "Vzz_axis": "at 29° to the line to its nearest atom, an H", "isotope": "35Cl", "quadrupole_coupling_size_MHz": 5.06, "highest_NQR_line_MHz": 2.73}}}, "ground_state": {"method": "r²SCAN+rVV10", "program": "dft", "energy_above_hull_meV_per_atom": 184, "magnetic_order": "none"}, "notes_on_the_results": {"notes": ["By Löwdin's projections, Cl's p orbital along the axis of Vzz holds 1.85 electrons, and the two across it 1.92 each on average. These counts move charge from anions to cations, so they compare only between sites with like neighbours, and to about 0.03 electron. In our tests an imbalance of under 0.2 electron followed the gradient poorly.", "Where the asymmetry is near 1, Vzz's sign and axis say little.", "The remaining notes are on the crystal's structure and ground state.", "In our tests on crystals of molecules, so narrow a gap in r²SCAN+rVV10 was typically 25 to 40% narrower than HSE06's, which may itself be too narrow."]}, "run_times": {"this_property": ["r²SCAN+rVV10 single point with electric field gradients (78 atoms, 60 k-points): 45 s on 16 vCPUs (Intel Xeon).", "r²SCAN+rVV10 single point (78 atoms, 60 k-points): 36 s on 16 vCPUs (AMD EPYC).", "Together these used 22 vCPU-minutes."]}}